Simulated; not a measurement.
{"formula": "Mg2CoZn", "space_group": "Imm2", "property": "orbital make-up of the electronic states", "method": {"name": "r²SCAN, with Löwdin's projections of the states", "program": "our DFT code", "known_error": "In our tests on 61 crystals, our DFT code and VASP agreed within 0.05 eV on a centre and 1 point on a share nine times in ten, but another choice of orbitals often changes a share by 10 to 60% of itself, and typically moves a centre by 0.1 eV, or by 0.3 for an early metal's d and 0.7 for a metal's p."}, "notes": ["Our DFT code projects the states on free atoms' orbitals, made orthogonal by Löwdin's method, and our own script averages over energy, so counts and shares are approximate.", "A shell's centre is the mean energy of the middle 80% of its filled states, over all its element's atoms, and its marks are the means around their 10% and 90% points. Its count includes its share of the bonds, so a formally empty shell has one too.", "In our tests against measurement (in arXiv:1505.05245 and arXiv:2007.11150), r²SCAN put the d states of Zn and Cd 1.6 to 3.2 eV too high.", "Energies are from the Fermi level, and states are counted down to −12 eV, or −17 for Zn 3d. A shell may have gaps between its marks, so its centre is a mean and needn't be a level. Weight in a distant band can pull a mark far out, and the centre too.", "Densities of states are of both spins, and are converged to about 5%, except beside narrow peaks and in dips. Those at the Fermi level are averaged over about 0.1 eV, so beside a steep edge they take in its tail.", "The remaining notes are on the crystal's structure and ground state.", "r²SCAN puts the magnetic metals Cr, Fe and Co too low in energy beside many of their compounds, so one that has been made can seem unstable, most of all where that element is among its competing phases.", "r²SCAN can give a metal moments that are too large, or that the real one lacks, and can choose the wrong order."], "caution": "Some of these results are doubtful; see the notes after them.", "values": {"filled_shells": {"Co 3d": {"electrons_per_atom": 8.0, "centre_eV": -2.2, "lower_mark_eV": -3.4, "upper_mark_eV": -1.0}, "Zn 3d": {"electrons_per_atom": 10.0, "centre_eV": -7.53, "lower_mark_eV": -7.7, "upper_mark_eV": -7.4}}, "states_at_the_fermi_level_per_eV_per_atom": 0.3, "mean_states_per_eV_per_atom_in_ranges_from_the_fermi_level": {"−1.5 to 0 eV": 0.68, "−0.3 to 0 eV": 0.29, "0 to 0.3 eV": 0.34, "0 to 1.5 eV": 0.39}, "shares_at_the_fermi_level_percent": {"Co 3d": 41, "Zn 3d": 1, "the rest": 58}, "states_at_the_fermi_level_per_eV_per_atom_of_its_element": {"Co 3d": 0.49, "Zn 3d": 0.006}}, "structure": {"cell": {"a": 3.179, "b": 4.445, "c": 9.065}, "sites": [["Mg", "2a", 0, 0, 0], ["Mg", "2b", 0, 0.5, 0.2175], ["Co", "2a", 0, 0, 0.4738], ["Zn", "2b", 0, 0.5, 0.7658]], "relaxed_in": "r²SCAN", "starting_structure": "a calculated one from the Alexandria database"}, "ground_state": {"method": "r²SCAN", "program": "our DFT code", "energy_above_hull_meV_per_atom": 95, "magnetic_order": "antiferromagnetic"}, "notes_on_the_results": {"notes": ["Within 1.5 eV of the Fermi level the density of states, per eV and atom and averaged over about 0.1 eV, is highest (1.62) at −1.35 eV. It stays above half of that from −1.73 to −1.18 eV, which reaches beyond those 1.5 eV. Within 1.5 eV of the Fermi level it is lowest (0.23) at +0.55 eV.", "The rest of the states lies in shells that aren't named, such as most elements' outer s, or in no orbital, as between the atoms. At the Fermi level it is so large that the named shells are a poor description. Most metals' empty p shells aren't projected on, so their neighbours' counts and shares take in part of that weight."]}, "run_times": {"this_property": ["Our DFT code, r²SCAN single point with density of states (8 atoms, 448 k-points, 2,925-point k-mesh for the density of states, spin-polarised): 87 s on 16 vCPUs (AMD EPYC)."]}}